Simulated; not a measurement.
{"formula": "AgTi4S8", "space_group": "C2/m", "property": "electric field gradients and quadrupole couplings", "method": {"name": "r²SCAN", "program": "dft", "known_error": "In our tests on 74 crystals, 83 quadrupole couplings of various elements lay typically 10% from the measured ones, and within 25% four times in five, though small ones can be far off."}, "notes": ["The gradients are for atoms at rest. Vzz is the tensor's principal value of largest size. A coupling is the size of eQVzz/h, for the isotope's tabulated quadrupole moment Q (Stone, IAEA, INDC(NDS)-0833, 2021). A site's number counts its element's sites in the structure's order."], "caution": "Some of these results are doubtful; see the notes after them.", "values": {"sites": {"Ag": {"Vzz_1e21_V_per_m2": -1.75, "asymmetry": 0.51}, "Ti1": {"Vzz_1e21_V_per_m2": -1.93, "asymmetry": 0.25, "Vzz_axis": "at 51° to its shortest bond (to S)", "isotope": "49Ti", "quadrupole_coupling_size_MHz": 11.5, "highest_NQR_line_MHz": 2.45}, "Ti2": {"Vzz_1e21_V_per_m2": -1.66, "asymmetry": 0.25, "Vzz_axis": "at 48° to its shortest bond (to S)", "isotope": "49Ti", "quadrupole_coupling_size_MHz": 9.9, "highest_NQR_line_MHz": 2.11}, "S1": {"Vzz_1e21_V_per_m2": 2.7, "asymmetry": 0.32, "isotope": "33S", "quadrupole_coupling_size_MHz": 4.53, "highest_NQR_line_MHz": 2.3}, "S2": {"Vzz_1e21_V_per_m2": -1.44, "asymmetry": 0.04, "isotope": "33S", "quadrupole_coupling_size_MHz": 2.41, "highest_NQR_line_MHz": 1.21}, "S3": {"Vzz_1e21_V_per_m2": 2.55, "asymmetry": 0.3, "isotope": "33S", "quadrupole_coupling_size_MHz": 4.27, "highest_NQR_line_MHz": 2.17}}}, "structure": {"cell": {"a": 11.887, "b": 6.87, "c": 8.649, "beta": 132.7}, "sites": [["Ag", "2a", 0, 0, 0], ["Ti", "4h", 0, 0.2554, 0.5], ["Ti", "4i", 0.2541, 0, 0.5052], ["S", "4i", 0.026, 0, 0.7187], ["S", "4i", 0.4718, 0, 0.2747], ["S", "8j", 0.2237, 0.2516, 0.2765]], "relaxed_in": "r²SCAN", "starting_structure": "a guess, made by putting other elements into another crystal's structure, and relaxing or resizing it with learned potentials"}, "ground_state": {"method": "r²SCAN", "program": "dft", "energy_above_hull_meV_per_atom": 0, "magnetic_order": "none"}, "notes_on_the_results": {"notes": ["At Ag, S1, S2 and S3, a coarser mesh of k-points may change the gradient by up to a quarter, or by 0.04 × 10²¹ V/m² where it is small.", "The remaining notes are on the crystal's structure and ground state.", "Learned potentials relaxed some other structures of this formula and put them higher, and DFT didn't calculate them, so one may still be lower."]}, "run_times": {"this_property": ["r²SCAN single point with electric field gradients, 2 runs (13 atoms): 11 s (7×7×7 k-mesh) and 21 s (720 k-points) on 16 vCPUs (AMD EPYC)."]}}